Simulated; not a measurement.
{"formula": "Mo5NiIr4", "space_group": "P4/mmm", "property": "magnetic ground state among collinear orders", "method": {"name": "r²SCAN", "program": "dft", "known_error": "On metals of V to Ni other than oxides and halides in our tests, it told rightly whether a magnet has a net moment or is an antiferromagnet in 82 of 96, made strong magnets' net moments 14% too large on average, and gave moments to 13 of 22 that have no magnetic order. Its competing phases and elements may have used any of our builds. Put on one zero, their energies agreed within 0.13 meV per atom in nine of ten, but about one magnetic run in fifty ended in another state."}, "notes": ["The moments are spins alone, and a site's is that within a sphere whose radius is about 0.4 of its atom's shortest bond.", "A label such as Mo3 counts that element's sites, in the structure's order.", "The values with spin–orbit coupling rest on a further run, with no atom moved and the spins started along c. All the others leave it out.", "The polarisation is averaged over about 0.1 eV.", "Moments that are too large can reverse the polarisation's sign, as they do in iron.", "In our tests r²SCAN made most magnetic metals' net moments too large, a few by over half. A weak moment can be several times too large, and even a large one may not be real."], "caution": "Some of these results are doubtful; see the notes after them.", "values": {"magnetic_order": "ferromagnetic", "kind_of_order_is_decided_in_this_method": false, "net_moment_μB_per_formula_unit": 0.59, "magnetisation_T": 0.048, "site_moments_μB": {"Mo3": 0.08, "Ni": 0.42}, "spin_polarisation_at_fermi_level_percent": 13, "with_spin_orbit": {"sizes_of_spin_moments_μB": {"Ni": 0.39}, "net_spin_moment_μB_per_formula_unit": 0.56}, "without_it_on_the_same_k_points": {"sizes_of_spin_moments_μB": {"Ni": 0.42}, "net_spin_moment_μB_per_formula_unit": 0.59}, "list_of_orders": [{"order": "parallel spins", "energy_meV_per_magnetic_atom": 0}, {"order": "spins opposed in all of the Ni–Ni pairs at 19.26 Å", "energy_meV_per_magnetic_atom": 0.3}, {"order": "no moments", "energy_meV_per_magnetic_atom": 6.8}]}, "structure": {"cell": {"a": 2.735, "c": 19.29}, "sites": [["Mo", "1a", 0, 0, 0], ["Mo", "2g", 0, 0, 0.203], ["Mo", "2g", 0, 0, 0.4059], ["Ni", "1d", 0.5, 0.5, 0.5], ["Ir", "2h", 0.5, 0.5, 0.1016], ["Ir", "2h", 0.5, 0.5, 0.3047]], "relaxed_in": "r²SCAN", "starting_structure": "a calculated one from the Alexandria database"}, "ground_state": {"method": "r²SCAN", "program": "dft", "energy_above_hull_meV_per_atom": 55}, "notes_on_the_results": {"notes": ["By their coarse meshes of k-points, the list's energies can be several meV off.", "The magnetic order is undecided, since the lowest states are too close to rank with confidence. One of them has opposed spins and no net moment, and the values are for another. DFT often gives a metal weak moments that the real one lacks, so this one's may not be real.", "This is the lowest state found from nine collinear starts. The list's distances and energies, per Ni, are from rougher runs with fewer k-points, on the structure relaxed from parallel spins. With the two compared states relaxed and with the full k-points, the best other state lies 1.1 meV per Ni higher."]}}